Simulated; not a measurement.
{"formula": "ScCu2Zn2", "space_group": "I4/mmm", "property": "plasma frequency and Fermi velocity", "method": {"name": "r²SCAN", "program": "The DFT code and BoltzTraP2 26.3.1", "known_error": "In our tests on 28 metals, its plasma frequencies missed the measured ones by 13% in the median and were mostly too high, most of all in the magnets Fe and FeSn, at 1.7 and 2.6 times the measured."}, "notes": ["BoltzTraP2 interpolated the bands from 244 irreducible k-points. The sums over the Fermi surface are at 300 K, without spin–orbit coupling. The plasma frequency is Drude's, unscreened. All electrons are taken to have one mean free path λ, which isn't calculated. Correlations that make electrons heavier are left out."], "structure": {"cell": {"a": 3.664, "c": 11.374}, "sites": [["Sc", "2a", 0, 0, 0], ["Cu", "4e", 0, 0, 0.3973], ["Zn", "4d", 0, 0.5, 0.25]], "relaxed_in": "r²SCAN", "starting_structure": "a calculated one from the Alexandria database"}, "values": {"plasma_frequency_eV": 6.75, "rms_fermi_velocity_1e5_m_per_s": 7.47, "resistivity_times_mean_free_path_1e-16_ohm_m2": 8.45, "lowest_plasma_frequency_eV": 6.15, "highest_plasma_frequency_eV": 7.03, "resistivity_times_mean_free_path_along_best_axis_1e-16_ohm_m2": 7.74, "resistivity_times_mean_free_path_along_worst_axis_1e-16_ohm_m2": 10.4}, "ground_state": {"method": "r²SCAN", "program": "dft", "energy_above_hull_meV_per_atom": 101, "magnetic_order": "none"}, "notes_on_the_results": {"notes": ["The plasma frequency is 7.03 eV in the ab plane and 6.15 along c, with a root mean square of 6.75. On their own k-mesh, these sums have 0.48 states per eV and atom at the Fermi level.", "The resistivity times λ is 7.74 × 10⁻¹⁶ Ω m² in the ab plane and 10.4 along c, with a harmonic mean of 8.45."]}, "run_times": {"this_property": ["r²SCAN single point with band energies, 3 runs (5 atoms, 576 k-points): from 11 s (bands at 100 k-points) to 22 s (bands at 320 k-points) on 4 vCPUs (Intel Xeon), summing to 55 s.", "BoltzTraP2, band interpolation and Boltzmann transport, 2 runs (5 atoms, 5 bands): 7 s (244 irreducible k-points) and 8 s (100 irreducible k-points) on 4 vCPUs (AMD EPYC).", "Together these used 4.7 vCPU-minutes."]}}